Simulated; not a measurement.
{"formula": "MgIn6WO12", "space_group": "P-1", "property": "relaxed structure and formation energy", "method": {"name": "r²SCAN+U (U = 3 eV on W)", "program": "dft", "known_error": "On oxides and halides with a U in our tests, it missed measured formation enthalpies by 0.03 eV per atom and volumes by 1% on average. Its competing phases and elements may have used any of our builds. Put on one zero, their energies agreed within 0.13 meV per atom in nine of ten, but about one magnetic run in fifty ended in another state."}, "notes": ["A learned potential took the relaxation's first steps, and DFT finished it. No distortion of lower symmetry was looked for, except any that an order of spins or orbitals brings, so the crystal may be unstable against one.", "The values with spin–orbit coupling rest on a further run, with no atom moved and the spins started along c. All the others leave it out.", "The hull is built from a list of measured and predicted phases of these elements, in the same method. Most of those were relaxed by a learned potential and then loosely by DFT, which in a few left the potential's cell as it was.", "The energies of the metals with a U, and of O₂, F₂ and Cl₂, each have a shift that is fitted to measured formation enthalpies.", "A label such as In1 counts that element's sites, in the structure's order.", "The crystal's structure is within 0.1 Å of space group R-3.", "The formation energy is relative to hcp Mg, tetragonal In, W's fitted energy and O₂'s fitted energy.", "Its gap is called direct or indirect in the zone of the magnetic cell, which is twice as large as the crystal's primitive cell and folds its bands.", "The formation energy isn't corrected for spin–orbit coupling.", "The gap in r²SCAN+U may be too narrow, but a U on Mo or W can also open a gap in a crystal that is really a metal.", "The magnetic orders were compared without spin–orbit coupling, which is strong on W, and can change which is lowest.", "r²SCAN+U can choose the wrong magnetic order, or give one to a crystal that really has none.", "With a U, an order of the d orbitals can distort a crystal far more than it really does."], "caution": "Some of these results are doubtful; see the notes after them.", "values": {"formation_energy_eV_per_atom": -2.019, "energy_above_hull_meV_per_atom": 57, "band_gap_eV": 0.6, "gap_is_direct": false, "least_direct_gap_eV": 0.68, "density_g_per_cm3": 7.17, "volume_Å3_per_atom": 12.62, "magnetic_order": "antiferromagnetic", "kind_of_order_is_decided_in_this_method": true, "net_moment_μB_per_formula_unit": 0.0, "band_gap_with_spin_orbit_eV": 0.56, "dimensions_of_bonding": 3, "is_polar": false, "nearest_neighbours_Å": {"W–O": 2.03, "Mg–O": 2.05, "In–O": 2.12}, "neighbours": {"Mg": "6 O (2 at 2.05 and 4 at 2.08 Å) [MgO₆ octahedron, angles 85 to 95°]", "In1, In2 and In3": "6 O at 2.12 to 2.34 Å", "W": "6 O (4 at 2.03 and 2 at 2.09 Å) [WO₆ octahedron, angles 82 to 98°]", "O1, O2 and O4": "1 Mg at 2.05 to 2.08 Å and 3 In at 2.12 to 2.20 Å", "O3, O5 and O6": "1 W at 2.03 to 2.09 Å and 3 In at 2.14 to 2.34 Å"}, "shortest_distances_of_other_pairs_Å": {"Mg–In": 3.07, "In–In": 3.29, "In–W": 3.32}, "lowest_mixture_of_other_formulas": [{"formula": "In2O3", "space_group": "Ia-3", "share_of_atoms": 0.75, "formation_energy_eV_per_atom": -1.94, "structure_is_from": "the Materials Project"}, {"formula": "MgWO4", "space_group": "P2/c", "share_of_atoms": 0.2, "formation_energy_eV_per_atom": -2.603, "structure_is_from": "the Materials Project"}, {"formula": "MgO", "space_group": "Fm-3m", "share_of_atoms": 0.033, "formation_energy_eV_per_atom": -3.047, "structure_is_from": "the Materials Project"}, {"formula": "W", "share_of_atoms": 0.017}], "energy_above_that_mixture_meV_per_atom": 57}, "structure": {"cell": {"a": 6.303, "b": 6.316, "c": 6.351, "alpha": 92.33, "beta": 91.85, "gamma": 91.74}, "sites": [["Mg", "1a", 0, 0, 0], ["In", "2i", 0.0569, 0.7613, 0.574], ["In", "2i", 0.2414, 0.4252, 0.9444], ["In", "2i", 0.4253, 0.9418, 0.2377], ["W", "1h", 0.5, 0.5, 0.5], ["O", "2i", 0.0433, 0.6879, 0.8964], ["O", "2i", 0.0967, 0.9524, 0.3101], ["O", "2i", 0.1993, 0.4241, 0.5811], ["O", "2i", 0.3079, 0.0959, 0.9568], ["O", "2i", 0.424, 0.8046, 0.5679], ["O", "2i", 0.4302, 0.5866, 0.1918]], "relaxed_in": "r²SCAN+U (U = 3 eV on W)", "before_relaxation": {"source": "a calculated one from the Materials Project", "space_group": "R-3", "cell": {"a": 9.205, "c": 10.821}, "sites": [["Mg", "3a", 0, 0, 0], ["In", "18f", 0.036, 0.2585, 0.2037], ["W", "3b", 0, 0, 0.5], ["O", "18f", 0.0219, 0.1885, 0.879], ["O", "18f", 0.0282, 0.2049, 0.4014]]}}, "notes_on_the_results": {"notes": ["The crystal's relaxation began in space group R-3 with 20 atoms in the primitive cell, and didn't keep that symmetry.", "Through its 6 O, Mg shares edges with 6 In, and corners with 6 In. Through its 6 O, each In shares edges with 1 Mg, 4 In and 1 W, and corners with 1 Mg, 4 In (In–O–In 118 to 126°) and 1 W. Through its 6 O, W shares edges with 6 In, and corners with 6 In.", "Learned potentials relaxed some other structures of this formula and put them higher, and DFT didn't calculate them, so one may still be lower.", "The lowest calculated mixture of competing phases rests on the fitted energy of W, with which that metal's compounds are usually off by 0.1 eV for each of its atoms, and seldom by over 0.3. Alloys and other metal-rich compounds of W are left out in r²SCAN+U, and one of them might lower the mixture.", "Occupations of the d shells' natural orbitals, out of 1 for each spin, with U = 3 eV on W: W, majority 0.98, 0.97, 0.35, 0.32, 0.21 and minority 0.32, 0.30, 0.18, 0.14, 0.12.", "The electrons with a U may settle in several states, and this is the lowest that a search found in this cell. The orbitals with a U have less symmetry than the starting structure, and the atoms were free to follow."]}, "run_times": {"relaxation_and_ground_state": ["The learned potential PET-MAD, first guess at the structure, which DFT may not use (20 atoms): 12 s on 4 vCPUs (AMD EPYC).", "r²SCAN+U single point (20 atoms, 54 k-points, spin-polarised): 34 s on 4 vCPUs (AMD EPYC).", "r²SCAN+U search for the lowest filling of the orbitals, 3 runs (spin-polarised, light settings): from 41 s (40 atoms, 6 k-points) to 5.1 min (20 atoms, 3×3×3 k-mesh) on 4 vCPUs (AMD EPYC), summing to 7.2 min.", "r²SCAN+U single point, 6 runs (20 atoms): from 13 s (48 k-points, light settings) to 53 s (54 k-points, spin-polarised) on 4 vCPUs (AMD EPYC), summing to 4.0 min.", "r²SCAN+U single point, 21 runs (spin-polarised): from 9 s (20 atoms, 36 k-points) to 45 s (40 atoms, 90 k-points) on 16 vCPUs (AMD EPYC), summing to 5.5 min.", "r²SCAN+U relaxation, 5 runs (20 atoms, spin-polarised): from 39 s (90 k-points, 4 steps) to 1.7 min (160 k-points, 9 steps) on 16 vCPUs (AMD EPYC), summing to 5.3 min.", "r²SCAN+U single point with band energies, 3 runs (40 atoms, spin-polarised): from 26 s (24 k-points, bands at 14 k-points) to 2.0 min (90 k-points, bands at 143 k-points) on 16 vCPUs (AMD EPYC), summing to 3.5 min.", "r²SCAN+U+SOC single point with band energies (40 atoms, 24 k-points, bands at 14 k-points): 91 s on 16 vCPUs (AMD EPYC).", "Together these used 5.0 vCPU-hours."]}}